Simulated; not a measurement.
{"material": "amorphous Ga₆₁Sn₂₉Hf₁₀ oxide", "family": "amorphous oxide semiconductors", "design": {"base": "Ga", "second": "Hf", "second_percent": 10, "third": "Sn", "third_percent": 29, "fourth": null, "fourth_percent": 0}, "nominal_atomic_percent": {"Ga": 22.63, "Hf": 3.71, "O": 62.89, "Sn": 10.76}, "method": "One cell of this glass, which learned potentials quenched from the melt and DFT then relaxed. One cell's values scatter about the glass's. Springs kept the hot anions from pairing. So fast a quench leaves more disorder than a real glass has, and the composition may really crystallise or unmix. VASP then calculated the cells in r²SCAN+rVV10 at one k-point, without spin. A learned potential proposes how the ions follow a strain or a field, and directions in which it slides are pinned. That can leave one cell's modulus a fifth too high. The moduli are Voigt's averages, an upper bound. Neighbours are counted within 1.32 times the cation's usual distance to its three nearest anions, and their means are over the cations. The mean bond length averages each kind of bond's median. The formation energy is from the elements' crystals and molecules, with no correction. The electrons' responses are plain r²SCAN's. The spectrum is of independent electrons on a finer mesh, with the empty bands raised by HSE06's shift. Tauc's line is fitted where α is 30,000 to 200,000 per cm, and no gap is given where it ends well below the cells' lowest transitions. The index is at 633 nm, from ε∞ in a finite field, with that spectrum's dispersion.", "check_against_measurements": {"summary": "Against measurements on dense films and bulk glasses of oxides and oxynitrides, this method's mean error, and its root-mean-square error in a change, were: density 1% low and 5% (45 cases); Young's modulus 18% low and 21% (29 cases); index 1% high and 3% (34 cases); dielectric constant κ 3% low and 37% (76 cases); Tauc gap 13% low and 23% (31 cases, and 1 with no value). Over amorphous materials of all sorts, they were 1% high and 2% for 50 bond lengths, and 1% high and 13% for 53 coordination numbers. No formation energy or thermal conductivity was compared.", "properties": {"density": {"bar": "met", "least_change_taken_as_resolved": "12%"}, "Young's modulus": {"bar": "missed, with an error in a change of 21% (23% among films), against a bar of 11% and 64% for predicting no change", "least_change_taken_as_resolved": "26%"}, "refractive index": {"bar": "missed, with an error in a change of 4.1% among films, against a bar of 3.5% and 19% for predicting no change", "least_change_taken_as_resolved": "7%"}, "dielectric constant κ": {"bar": "missed, with an error in a change of 37% (45% among films), against a bar of 15% and 90% for predicting no change", "least_change_taken_as_resolved": "57%"}, "mean bond length": {"bar": "missed, with an error in a change of 2.7% among films, against a bar of 2% and 22% for predicting no change", "least_change_taken_as_resolved": "4%"}, "mean coordination number": {"bar": "missed, with an error in a change of 13% (15% among films), against a bar of 10% and 69% for predicting no change", "least_change_taken_as_resolved": "17%"}}}, "atoms_in_the_cell": {"Ga": 24, "Hf": 3, "O": 64, "Sn": 11}, "density_g_per_cm3": 6.129, "youngs_modulus_gpa": 123.332, "mean_coordination": 5.132, "mean_bond_length_angstrom": 1.976, "formation_energy_ev_per_atom": -2.054, "static_dielectric_constant": 13.282, "refractive_index": 1.978, "bulk_modulus_gpa": 113.951, "shear_modulus_gpa": 46.73, "electronic_dielectric_constant": 3.776, "hse06_gap_between_levels_at_gamma_ev": 2.791, "failures": [], "structure_from_the_learned_potential": {"cubic_cell_side_angstrom": 10.741, "positions_angstrom": {"Ga": [[3.795, 3.268, 0.149], [0.455, 3.678, 10.534], [8.405, 4.762, 6.027], [3.895, 7.733, 2.477], [3.068, 10.255, 8.124], [6.269, 9.939, 7.651], [6.059, 6.322, 4.54], [2.193, 10.534, 3.947], [8.866, 8.924, 10.645], [10.285, 9.455, 2.986], [6.916, 8.934, 2.61], [10.578, 6.266, 9.85], [1.257, 1.612, 1.629], [1.331, 7.624, 7.595], [5.664, 3.169, 5.125], [1.54, 7.29, 4.312], [4.469, 9.161, 5.29], [8.962, 3.815, 8.645], [4.345, 6.35, 7.282], [1.702, 4.954, 6.875], [6.67, 1.569, 10.097], [5.857, 1.786, 2.352], [0.03, 9.889, 6.229], [5.609, 6.025, 10.217]], "Hf": [[1.484, 9.501, 0.391], [8.569, 7.453, 7.733], [2.774, 6.763, 10.298]], "O": [[0.053, 7.502, 3.252], [6.133, 1.695, 4.171], [3.513, 4.67, 7.311], [7.562, 0.282, 2.719], [10.571, 0.687, 7.275], [2.697, 1.246, 7.866], [1.665, 9.381, 7.232], [8.497, 1.183, 10.72], [9.184, 5.372, 2.418], [3.106, 8.417, 4.03], [4.474, 3.145, 1.925], [3.956, 5.123, 10.66], [10.507, 0.537, 2.448], [9.073, 7.318, 9.699], [1.658, 5.509, 3.422], [10.444, 2.962, 1.399], [5.004, 2.66, 9.697], [5.592, 0.833, 0.828], [1.842, 6.642, 5.989], [3.701, 0.162, 4.911], [9.101, 9.796, 9.046], [6.074, 10.663, 9.321], [9.636, 4.708, 10.165], [4.513, 9.563, 7.126], [5.058, 9.091, 2.071], [6.406, 4.566, 3.882], [1.699, 3.008, 2.931], [1.279, 3.343, 6.169], [0.643, 5.921, 8.116], [6.549, 4.269, 6.312], [9.441, 0.235, 5.057], [3.838, 3.415, 4.748], [6.852, 8.245, 7.861], [7.775, 6.596, 5.496], [9.92, 5.259, 4.902], [1.381, 1.186, 4.981], [7.329, 2.885, 1.804], [4.406, 6.031, 2.962], [5.682, 5.625, 8.43], [7.0, 5.337, 0.272], [8.613, 8.842, 3.545], [7.229, 8.971, 0.726], [4.788, 7.61, 10.529], [0.718, 0.475, 10.522], [2.067, 2.723, 0.251], [2.205, 10.713, 2.067], [6.179, 9.309, 4.468], [3.128, 7.22, 8.347], [7.192, 0.377, 6.69], [10.481, 2.705, 9.051], [7.011, 6.921, 2.959], [1.077, 7.958, 9.767], [2.53, 7.873, 1.262], [9.561, 2.72, 3.886], [0.788, 9.424, 4.51], [9.094, 3.164, 6.704], [10.314, 8.997, 1.089], [10.119, 8.213, 6.719], [4.947, 2.25, 6.677], [7.332, 2.891, 8.867], [4.886, 7.124, 5.7], [1.277, 5.428, 0.037], [3.298, 9.837, 9.993], [8.584, 5.453, 7.758]], "Sn": [[0.006, 4.223, 3.222], [10.37, 2.018, 5.698], [7.442, 0.153, 4.786], [3.27, 4.323, 3.102], [7.254, 4.897, 2.099], [9.992, 0.796, 9.208], [8.935, 1.642, 1.966], [5.253, 9.609, 0.099], [2.971, 1.955, 6.056], [5.565, 3.612, 8.012], [9.027, 6.862, 3.9]]}}, "structure_relaxed_by_dft": {"cubic_cell_side_angstrom": 10.713, "positions_angstrom": {"Ga": [[3.793, 3.252, 0.171], [0.455, 3.666, 10.501], [8.377, 4.749, 6.014], [3.885, 7.717, 2.461], [3.045, 10.246, 8.114], [6.249, 9.902, 7.639], [6.035, 6.3, 4.523], [2.215, 10.482, 3.926], [8.826, 8.903, 10.593], [10.261, 9.427, 2.969], [6.896, 8.91, 2.598], [10.537, 6.249, 9.845], [1.269, 1.611, 1.637], [1.317, 7.605, 7.594], [5.672, 3.154, 5.124], [1.529, 7.299, 4.309], [4.468, 9.138, 5.279], [8.924, 3.809, 8.631], [4.358, 6.367, 7.277], [1.709, 4.937, 6.864], [6.64, 1.576, 10.067], [5.853, 1.768, 2.36], [0.025, 9.862, 6.202], [5.602, 6.025, 10.203]], "Hf": [[1.47, 9.484, 0.386], [8.512, 7.436, 7.694], [2.757, 6.739, 10.284]], "O": [[0.049, 7.472, 3.21], [6.164, 1.686, 4.177], [3.534, 4.657, 7.303], [7.542, 0.276, 2.691], [10.537, 0.691, 7.245], [2.68, 1.272, 7.845], [1.649, 9.368, 7.213], [8.471, 1.177, 10.685], [9.17, 5.364, 2.413], [3.1, 8.417, 4.019], [4.475, 3.136, 1.943], [3.947, 5.112, 10.662], [10.492, 0.53, 2.422], [9.026, 7.295, 9.659], [1.665, 5.509, 3.413], [10.425, 2.955, 1.399], [4.977, 2.646, 9.669], [5.545, 0.84, 0.828], [1.84, 6.632, 5.983], [3.727, 0.184, 4.883], [9.047, 9.767, 8.982], [6.05, 10.64, 9.299], [9.59, 4.689, 10.168], [4.487, 9.544, 7.113], [5.033, 9.095, 2.079], [6.427, 4.544, 3.875], [1.708, 3.001, 2.94], [1.286, 3.34, 6.116], [0.655, 5.881, 8.121], [6.512, 4.299, 6.304], [9.435, 0.237, 5.016], [3.844, 3.41, 4.742], [6.772, 8.186, 7.882], [7.75, 6.608, 5.497], [9.9, 5.248, 4.894], [1.381, 1.155, 4.961], [7.313, 2.874, 1.784], [4.417, 6.024, 2.981], [5.682, 5.622, 8.421], [6.997, 5.296, 0.252], [8.592, 8.833, 3.559], [7.193, 8.945, 0.713], [4.758, 7.597, 10.544], [0.703, 0.46, 10.449], [2.065, 2.69, 0.243], [2.216, 10.675, 2.044], [6.176, 9.275, 4.459], [3.127, 7.216, 8.342], [7.222, 0.337, 6.68], [10.456, 2.705, 9.008], [7.003, 6.903, 2.94], [1.056, 7.933, 9.738], [2.493, 7.853, 1.272], [9.537, 2.718, 3.864], [0.794, 9.372, 4.491], [9.047, 3.135, 6.671], [10.268, 8.976, 1.071], [10.075, 8.177, 6.675], [4.955, 2.219, 6.668], [7.297, 2.885, 8.83], [4.865, 7.122, 5.675], [1.275, 5.403, 0.074], [3.276, 9.804, 9.974], [8.578, 5.445, 7.74]], "Sn": [[0.015, 4.224, 3.207], [10.357, 2.019, 5.675], [7.445, 0.133, 4.768], [3.269, 4.321, 3.105], [7.249, 4.882, 2.082], [9.942, 0.796, 9.16], [8.919, 1.639, 1.956], [5.229, 9.599, 0.107], [2.978, 1.936, 6.024], [5.517, 3.617, 7.99], [9.006, 6.853, 3.904]]}}, "run_times": ["melt and quench on the learned potential PET-MAD-S 1.6, 6 runs (97 to 102 atoms): 4,056 to 4,746 s each on 4 vCPUs (Intel Xeon).", "r²SCAN+rVV10 relaxation in VASP, 6 runs (97 to 102 atoms): 552 to 3,690 s each on 16 vCPUs (AMD EPYC, Intel Xeon).", "r²SCAN response to a field in VASP, 4 runs (97 to 102 atoms): 1,282 to 2,392 s each on 16 vCPUs (AMD EPYC, Intel Xeon).", "r²SCAN+rVV10 force constants in VASP, 4 runs (97 to 102 atoms): 1,988 to 2,602 s each on 16 vCPUs (AMD EPYC, Intel Xeon).", "r²SCAN+rVV10 elastic constants in VASP, 6 runs (97 to 102 atoms): 2,192 to 3,666 s each on 16 vCPUs (AMD EPYC, Intel Xeon).", "HSE06 levels in VASP, 4 runs (97 to 102 atoms): 239 to 456 s each on 16 vCPUs (AMD EPYC, Intel Xeon).", "r²SCAN optical spectrum in VASP, 4 runs (97 to 102 atoms): 1,163 to 1,907 s each on 16 vCPUs (AMD EPYC, Intel Xeon)."]}